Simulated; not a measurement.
{"formula": "C20H12AgN3O3", "space_group": "P-1", "property": "effective masses", "method": {"name": "r²SCAN+rVV10 without spin–orbit coupling or phonons, as the bare bands' conductivity masses, averaged over each edge's carriers at 300 K", "program": "The DFT code and BoltzTraP2 26.3.1", "known_error": "We have no test on bands as narrow as its holes', whose masses depend strongly on the functional, and whose real carriers often hop as small polarons, while in our tests the electrons' masses of 12 semiconductors were 8% off HSE06's."}, "notes": ["A carrier's mass is the harmonic mean over directions.", "The distance to the next band is the least at one k-point, among the states within 0.1 eV of the edge.", "A density-of-states mass gives the effective density of states at 300 K, and can lie under the conductivity mass where a band isn't parabolic.", "Values are capped at 50 mₑ. A heavier mass is only rough, and the interpolation's noise can make it far too light.", "Coordinates of k are in the reciprocal axes of the conventional cell.", "The remaining notes are on the crystal's structure and ground state.", "r²SCAN+rVV10 puts Cu's and Ag's filled d levels too high, so such a compound's gap is typically 0.6 to 1.1 eV too narrow, and can close."], "caution": "Some of these results are doubtful; see the notes after them.", "values": {"electron_mass_mₑ": 2.6, "electron_masses_by_direction_mₑ": {"at 3° from b": 0.98, "at 6° from the normal to the ab plane": 9.8, "at 14° from a": 46}, "electron_density_of_states_mass_mₑ": 4.6, "effective_density_of_conduction_states_at_300_K_per_cm3": 2.5e+20, "conduction_bottom_at": "zone-boundary point k = (0.5, −0.5, 0.5)", "distance_to_the_next_conduction_band_eV": 0.1, "hole_mass_mₑ": 26, "hole_masses_by_direction_mₑ": {"at 12° from c": 17, "at 17° from [111]": 24, "at 13° from [1−10]": "over 50"}, "hole_density_of_states_mass_mₑ": 11, "effective_density_of_valence_states_at_300_K_per_cm3": 9.6e+20, "valence_top_at": "near k = (0.5, 0.21, −0.5)", "distance_to_the_next_valence_band_eV": 0.01}, "structure": {"cell": {"a": 9.224, "b": 9.761, "c": 10.674, "alpha": 113.67, "beta": 95.87, "gamma": 104.85}, "sites": [["Ag", "2i", 0.0853, 0.4975, 0.1926], ["C", "2i", 0.0698, 0.294, 0.5678], ["C", "2i", 0.1208, 0.1824, 0.4739], ["C", "2i", 0.1328, 0.4542, 0.598], ["C", "2i", 0.1341, 0.7131, 0.7121], ["C", "2i", 0.2379, 0.2264, 0.409], ["C", "2i", 0.2508, 0.4997, 0.5323], ["C", "2i", 0.2494, 0.7679, 0.6488], ["C", "2i", 0.3025, 0.3824, 0.4387], ["C", "2i", 0.3023, 0.9292, 0.6794], ["C", "2i", 0.3086, 0.6593, 0.5602], ["C", "2i", 0.3153, 0.2944, 0.1052], ["C", "2i", 0.3499, 0.069, 0.7093], ["C", "2i", 0.3532, 0.3455, 0.8075], ["C", "2i", 0.3755, 0.6286, 0.912], ["C", "2i", 0.3816, 0.1781, 0.0541], ["C", "2i", 0.4034, 0.4541, 0.1528], ["C", "2i", 0.42, 0.7181, 0.2526], ["C", "2i", 0.4228, 0.2316, 0.7524], ["C", "2i", 0.439, 0.5057, 0.8546], ["C", "2i", 0.4631, 0.7832, 0.9553], ["O", "2i", 0.0291, 0.3574, 0.9266], ["O", "2i", 0.1024, 0.8252, 0.0231], ["O", "2i", 0.1442, 0.8539, 0.2381], ["N", "2i", 0.0739, 0.7764, 0.1123], ["N", "2i", 0.0795, 0.5646, 0.6891], ["N", "2i", 0.3363, 0.5688, 0.206], ["H", "2i", 0.0192, 0.7393, 0.3805], ["H", "2i", 0.0712, 0.0583, 0.4477], ["H", "2i", 0.0888, 0.7964, 0.785], ["H", "2i", 0.1948, 0.2652, 0.1103], ["H", "2i", 0.2347, 0.3138, 0.8171], ["H", "2i", 0.2738, 0.135, 0.3343], ["H", "2i", 0.2566, 0.598, 0.9209], ["H", "2i", 0.3119, 0.0561, 0.0199], ["H", "2i", 0.3622, 0.8053, 0.2928], ["H", "2i", 0.3919, 0.4179, 0.3889], ["H", "2i", 0.3983, 0.6964, 0.5112], ["H", "2i", 0.4127, 0.8757, 0.9997]], "relaxed_in": "r²SCAN+rVV10", "starting_structure": "a measured one from the Crystallography Open Database"}, "ground_state": {"method": "r²SCAN+rVV10", "program": "dft", "energy_above_hull_meV_per_atom": 374, "magnetic_order": "none"}, "notes_on_the_results": {"notes": ["Holes, whose edge lies at a point near k = (0.5, 0.21, −0.5): 16.9 mₑ at 12° from c, 23.5 at 17° from [111] and 74 at 13° from [1−10], with a harmonic mean of 26.1. Their density-of-states mass, with all bands and valleys, is 11.4 mₑ. At the edge's own wavevector, the next band lies 0.14 eV lower. Among the states within 0.1 eV of the edge, that vertical distance falls to about 0.01 eV.", "HSE06 puts the valence top at zone-boundary point k = (0.5, 0, 0), so the holes' masses may differ from these."]}, "run_times": {"this_property": ["r²SCAN+rVV10 single point with band energies, 6 runs (78 atoms, 12 k-points): from 10 s (bands at 1 k-point) to 1.9 min (bands at 320 k-points) on 16 vCPUs (AMD EPYC), summing to 6.4 min.", "BoltzTraP2, band interpolation and Boltzmann transport (78 atoms, 9 bands, 556 irreducible k-points): 3 s on 4 vCPUs (AMD EPYC).", "Together these used 1.7 vCPU-hours."]}}